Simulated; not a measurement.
{"formula": "Ba6PN2I3", "space_group": "C2/m", "property": "electric field gradients and quadrupole couplings", "method": {"name": "r²SCAN+rVV10", "program": "dft", "known_error": "In our tests on 74 crystals, 83 quadrupole couplings of various elements lay typically 10% from the measured ones, and within 25% four times in five, though small ones can be far off."}, "notes": ["The gradients are for atoms at rest. Vzz is the tensor's principal value of largest size. A coupling is the size of eQVzz/h, for the isotope's tabulated quadrupole moment Q (Stone, IAEA, INDC(NDS)-0833, 2021). A site's number counts its element's sites in the structure's order.", "Spin–orbit coupling is left out, which can move the gradients at and beside I. In our tests it moved some heavy elements' by next to nothing, and Bi's in Bi₂Se₃ by over half.", "The remaining notes are on the crystal's structure and ground state.", "The gap in r²SCAN+rVV10 is typically 20 to 30% too narrow, by our tests."], "caution": "Some of these results are doubtful; see the notes after them.", "structure": {"cell": {"a": 7.516, "b": 13.027, "c": 8.683, "beta": 106.91}, "sites": [["Ba", "4i", 0.3067, 0, 0.8208], ["Ba", "8j", 0.2436, 0.1838, 0.1823], ["P", "2a", 0, 0, 0], ["N", "4g", 0, 0.3322, 0], ["I", "2d", 0, 0.5, 0.5], ["I", "4h", 0, 0.1582, 0.5]], "relaxed_in": "r²SCAN+rVV10", "starting_structure": "a calculated one from the Alexandria database"}, "values": {"sites": {"Ba1": {"Vzz_1e21_V_per_m2": 4.4, "asymmetry": 0.49, "isotope": "137Ba", "quadrupole_coupling_size_MHz": 25.1, "highest_NQR_line_MHz": 13.0}, "Ba2": {"Vzz_1e21_V_per_m2": 3.62, "asymmetry": 0.55, "isotope": "137Ba", "quadrupole_coupling_size_MHz": 20.7, "highest_NQR_line_MHz": 10.8}, "P": {"Vzz_1e21_V_per_m2": 1.6, "asymmetry": 0.05}, "N": {"Vzz_1e21_V_per_m2": 0.5, "asymmetry": 0.2, "isotope": "14N", "quadrupole_coupling_size_MHz": 0.248, "highest_NQR_line_MHz": 0.198}, "I1": {"Vzz_1e21_V_per_m2": 9.34, "asymmetry": 0.88, "Vzz_axis": "at 38° to its shortest bond (to Ba)", "isotope": "127I", "quadrupole_coupling_size_MHz": 155, "highest_NQR_line_MHz": 41.9}, "I2": {"Vzz_1e21_V_per_m2": 9.47, "asymmetry": 0.41, "Vzz_axis": "at 41° to its shortest bond (to Ba)", "isotope": "127I", "quadrupole_coupling_size_MHz": 158, "highest_NQR_line_MHz": 45.8}}}, "ground_state": {"method": "r²SCAN+rVV10", "program": "dft", "energy_above_hull_meV_per_atom": 17, "magnetic_order": "none"}, "notes_on_the_results": {"notes": ["By Löwdin's projections, I1's p orbital along the axis of Vzz holds 1.72 electrons, and the two across it 1.80 each on average; I2's p orbital along the axis of Vzz holds 1.72 electrons, and the two across it 1.80 each on average. These counts move charge from anions to cations, so they compare only between sites with like neighbours, and to about 0.03 electron. In our tests an imbalance of under 0.2 electron followed the gradient poorly.", "Where the asymmetry is near 1, Vzz's sign and axis say little."]}, "run_times": {"this_property": ["r²SCAN+rVV10 single point with electric field gradients (12 atoms, 100 k-points): 18 s on 16 vCPUs (Intel Xeon).", "r²SCAN+rVV10 single point (12 atoms, 100 k-points): 23 s on 16 vCPUs (Intel Xeon).", "Together these used 11 vCPU-minutes."]}}